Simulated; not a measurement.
{"formula": "NaCuTiS3", "space_group": "Pnma", "property": "Bader charges", "method": {"name": "r²SCAN, with Bader's analysis of the density", "program": "our DFT code", "known_error": "In our tests on over 100 crystals, our DFT code's and VASP's mean charges of an element differed by 0.01 e in the median, and by about 0.3 e at most, in perchlorates, where our DFT code's match a calculation with all the electrons."}, "notes": ["Sites are numbered by element in the order of the structure's list, and are given only where an element's atoms differ by 0.05 e or more.", "A Bader charge is not an oxidation state: in a salt it's usually smaller, and in an alloy it also counts how the atoms share the space.", "Our own script averages the atoms' charges, and gives any maximum of the density on a bond between two like atoms of a non-metal or metalloid to those atoms.", "The remaining notes are on the crystal's structure and ground state.", "r²SCAN puts Cu's and Ag's filled d levels too high, so such a compound's gap is typically 0.6 to 1.1 eV too narrow, and can close."], "structure": {"cell": {"a": 12.886, "b": 3.572, "c": 9.587}, "sites": [["Na", "4c", 0.234, 0.25, 0.0421], ["Cu", "4c", 0.4885, 0.25, 0.5947], ["Ti", "4c", 0.0116, 0.25, 0.3258], ["S", "4c", 0.0948, 0.25, 0.5653], ["S", "4c", 0.3665, 0.25, 0.761], ["S", "4c", 0.401, 0.25, 0.3728]], "relaxed_in": "r²SCAN", "starting_structure": "a calculated one from the Materials Project"}, "values": {"mean_charges_e": {"Na": 0.88, "Cu": 0.44, "Ti": 1.85, "S": -1.06}, "charges_of_unlike_sites_e": {"S1": -1.13, "S2": -1.07, "S3": -0.97}, "mean_basin_volumes_Å3": {"Na": 9.5, "Cu": 11.8, "Ti": 8.9, "S": 26.7}}, "ground_state": {"method": "r²SCAN", "program": "our DFT code", "energy_above_hull_meV_per_atom": 0, "magnetic_order": "none"}, "run_times": {"this_property": ["Our DFT code, r²SCAN single point with Bader charges (24 atoms, 96 k-points): 18 s on 16 vCPUs (AMD EPYC)."]}}